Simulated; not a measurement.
{"material": "Two layers of GaSe-type Ga₂SSe (S–Ga–Ga–Se from the bottom), parallel", "series": ["One layer on GaSe-type Ga₂SSe (S–Ga–Ga–Se from the bottom), parallel, on a common lattice: the upper layer changes", "GaSe-type Ga₂SSe (S–Ga–Ga–Se from the bottom) on one layer, parallel, on a common lattice: the lower layer changes"], "method": "Plane-wave PAW DFT in VASP, with static nuclei and a dipole correction, for a free-standing stack. It's relaxed in r²SCAN+rVV10 at 480 eV and 12×12 k-points, and again in each of rev-vdW-DF2, optB86b-vdW and LDA, on that method's own lattice. The lattice is the lone layer's. HSE06-D3(BJ) gives single points on the r²SCAN+rVV10 structures, at 350 eV and 9×9 k-points. Levels are generalised Kohn–Sham ones, on the mesh and the lines of symmetry, or for HSE06 on its mesh and at the main method's edges and valleys. Spin–orbit coupling is left out unless it's named, and starts with spin were tried in r²SCAN+rVV10. Each layer's type of structure is assumed, and it may never have been made in that form. The whole upper layer is shifted along the cell's long diagonal, and at each shift only its mean place in the plane is held. Each stacking keeps its symmetry, which in the hollows is threefold. Barriers and stresses are read from a Fourier series through those energies and slopes. Real bilayers switch by moving their walls, so the barrier gives no coercive field. The FFT grids are set by hand, so that compared runs share them, and VASP warns wherever one is under its accurate size.", "definitions": "In the eclipsed stacking the facing anions lie over each other, and the hollow ones are a third and two thirds of the cell's long diagonal from it. A stacking's letters are its planes' sites from the bottom, with capitals for the anions and a space between layers. Two layers are parallel if the sites run the same way from the first plane of each to its second. The binding energy is against the layers alone on the same lattice, per area of one interface, and a spacing is between the facing planes of atoms. The potential's step is the electrostatic potential in the vacuum above less that below, and so is positive where the dipole points up. An electron's vacuum level is that much higher below than above. The polarisation is the dipole per area, which is ε₀ times the step. The moved electrons are those that cross the middle of a gap as the layers are put together.", "known_errors": ["Against measurements, r²SCAN+rVV10's mean absolute error, as a share of their mean, is 16% for the steps of BN's and four dichalcogenides' parallel stacks of 2 to 6 layers (chiefly Wang et al., arXiv:2108.07659, and Cao et al., arXiv:2407.20303; 14 values, mostly too low; 18% in changes between like cases, with 13 of 16 the right way; mark met); 2.8% for a BN bilayer's steps up to 1.7 GPa (arXiv:2609.30491; 5 values, mostly too high; 13% in changes between like cases, with 10 of 10 the right way; mark met); 6% for the splittings at K between the layers of WSe₂ (2 values; 36% in changes between like cases, with 1 of 1 the right way; mark met); 7% for bilayers' shear modes (10 values, mostly too low; 29% in changes between like cases, with 4 of 4 the right way; mark met); 6% for their breathing modes (7 values, mostly too low; 48% in changes between like cases, with 5 of 5 the right way; mark met); 51% for a shear wall's width in WS₂ (Weston et al., arXiv:1911.12664, who don't define it; 1 value, too high; mark missed); 0.3% for hexagonal layers' lattice constants, against their bulk crystals' (11 values, mostly too high; 2.2% in changes between like cases, with 53 of 53 the right way; mark met); 1.6% for the distances between layers' middles, against their bulk crystals' (13 values, mostly too high; 3.4% in changes between like cases, with 67 of 67 the right way; mark met). The marks are our own, and were set beforehand.", "Barriers and binding energies weren't checked against measurements. In an early sample of these bilayers, the bridge's energy differs from the RPA's by 6% (40 cases, and 30% at worst) in r²SCAN+rVV10, and by 77% (40 cases, mostly above, and 124% at worst) in HSE06-D3(BJ). Neither the RPA nor HSE06-D3(BJ) has its own spacings, on which that energy depends steeply.", "The LDA has no long-range dispersion. Its binding energies in an early sample of bilayers differ from r²SCAN+rVV10's by 34% (144 cases, mostly below, and 50% at worst).", "In an early sample, Quantum ESPRESSO differs from VASP by 7% (47 cases, mostly below, and at worst −9.9 against +1.9 mV) in the step, and 11% (56 cases, mostly below, and 18% at worst) in the bridge's energy. Each such percentage is the sum of the differences' sizes over the sum of the values'. A later case can differ by more than the sample's worst.", "A Janus layer's own step differs between the codes through Quantum ESPRESSO's potentials, which were made for PBE. In one MoSSe layer its step is 11% under VASP's with PseudoDojo's and 5% over with SG15's, while harder potentials move VASP's by under 2%.", "Band edges and gaps weren't checked against measurements. These methods' gaps, HSE06's included, are usually under a free layer's quasiparticle gap."], "layers_from_the_bottom": [{"layer": "GaSe-type Ga₂SSe (S–Ga–Ga–Se from the bottom)", "structure": "of GaSe's type", "r²SCAN+rVV10": {"own_lattice_constant_A": 3.664, "strain_percent": 0.0, "size_of_its_own_step_V": 0.216}}], "symmetry": "The two hollow stackings aren't related by symmetry, so they can differ in energy, and their dipoles needn't be opposite.", "lattice_constant_A": {"r²SCAN+rVV10": 3.664, "rev-vdW-DF2": 3.693, "optB86b-vdW": 3.684, "LDA": 3.62}, "binding_energy_in_the_lower_hollow_meV_per_A2": {"r²SCAN+rVV10": 15.1, "LDA": 8.81}, "stackings": {"first hollow": {"sites": "AbbA BccB", "spacing_A": {"r²SCAN+rVV10": 3.249, "rev-vdW-DF2": 3.163, "optB86b-vdW": 3.164, "LDA": 3.042}, "potential's_step_mV": {"r²SCAN+rVV10": 411.9, "rev-vdW-DF2": 473.7, "optB86b-vdW": 476.2, "LDA": 384.8, "HSE06-D3(BJ)": 412.4}, "upward_force_left_on_the_upper_layer_eV_per_A_per_cell": {"HSE06-D3(BJ)": -0.075}, "electrons_moved_up_1e12_per_cm2": {"r²SCAN+rVV10": [0.83]}, "shear_mode_of_rigid_layers_per_cm": {"r²SCAN+rVV10": 14.4, "rev-vdW-DF2": 14.8, "optB86b-vdW": 14.9, "LDA": 15.9}, "breathing_mode_of_rigid_layers_per_cm": {"r²SCAN+rVV10": 26.3, "rev-vdW-DF2": 26.9, "optB86b-vdW": 27.0, "LDA": 27.1}, "gap_eV": {"r²SCAN+rVV10": 2.121, "rev-vdW-DF2": 1.586, "rev-vdW-DF2 with spin–orbit coupling": 1.567, "optB86b-vdW": 1.671, "LDA": 1.687, "HSE06": 2.587}, "valence_and_conduction_edges_against_the_vacuum_above_eV": {"r²SCAN+rVV10": [-5.74, -3.619], "rev-vdW-DF2": [-5.646, -4.06], "rev-vdW-DF2 with spin–orbit coupling": [-5.623, -4.056], "optB86b-vdW": [-5.617, -3.946], "LDA": [-5.626, -3.94], "HSE06": [-6.02, -3.433]}, "their_places": {"r²SCAN+rVV10": ["0.17 of the way from Γ to K, with 64% and 36% on the layers from the bottom", "M, with 18% and 82% on the layers from the bottom"], "rev-vdW-DF2 with spin–orbit coupling": ["0.17 of the way from Γ to K, with 65% and 35% on the layers from the bottom", "Γ, with 24% and 76% on the layers from the bottom"], "HSE06": ["0.16 of the way from Γ to M, with 63% and 37% on the layers from the bottom", "M, with 18% and 82% on the layers from the bottom"]}}, "second hollow": {"sites": "AbbA CaaC", "energy_over_the_first_hollow_meV_per_cell": {"r²SCAN+rVV10": 1.96, "optB86b-vdW": 3.23, "LDA": 3.72, "HSE06-D3(BJ)": 3.05}, "spacing_A": {"r²SCAN+rVV10": 3.27, "rev-vdW-DF2": 3.19, "optB86b-vdW": 3.189, "LDA": 3.08}, "potential's_step_mV": {"r²SCAN+rVV10": 435.1, "rev-vdW-DF2": 509.3, "optB86b-vdW": 510.4, "LDA": 433.8, "HSE06-D3(BJ)": 430.1}, "upward_force_left_on_the_upper_layer_eV_per_A_per_cell": {"HSE06-D3(BJ)": -0.076}, "electrons_moved_up_1e12_per_cm2": {"r²SCAN+rVV10": [-0.2]}, "shear_mode_of_rigid_layers_per_cm": {"r²SCAN+rVV10": 13.7, "rev-vdW-DF2": 13.8, "optB86b-vdW": 14.0, "LDA": 14.5}, "breathing_mode_of_rigid_layers_per_cm": {"r²SCAN+rVV10": 26.4, "rev-vdW-DF2": 26.9, "optB86b-vdW": 27.1, "LDA": 26.8}, "gap_eV": {"r²SCAN+rVV10": 2.129, "rev-vdW-DF2": 1.577, "rev-vdW-DF2 with spin–orbit coupling": 1.556, "optB86b-vdW": 1.662, "LDA": 1.691, "HSE06": 2.612}, "valence_and_conduction_edges_against_the_vacuum_above_eV": {"r²SCAN+rVV10": [-5.73, -3.601], "rev-vdW-DF2": [-5.63, -4.053], "rev-vdW-DF2 with spin–orbit coupling": [-5.605, -4.049], "optB86b-vdW": [-5.601, -3.939], "LDA": [-5.611, -3.919], "HSE06": [-6.015, -3.403]}, "their_places": {"r²SCAN+rVV10": ["0.17 of the way from Γ to K, with 65% and 35% on the layers from the bottom", "M, with 11% and 89% on the layers from the bottom"], "rev-vdW-DF2 with spin–orbit coupling": ["0.17 of the way from Γ to K, with 67% and 33% on the layers from the bottom", "Γ, with 25% and 75% on the layers from the bottom"], "HSE06": ["0.17 of the way from Γ to K, with 65% and 35% on the layers from the bottom", "M, with 9% and 91% on the layers from the bottom"]}}, "bridge": {"sites": "midway between the hollows", "energy_over_the_first_hollow_meV_per_cell": {"r²SCAN+rVV10": 14.33, "LDA": 15.62, "HSE06-D3(BJ)": 20.34}, "spacing_A": {"r²SCAN+rVV10": 3.361, "LDA": 3.193}, "potential's_step_mV": {"r²SCAN+rVV10": 431.0, "LDA": 420.6, "HSE06-D3(BJ)": 428.3}, "upward_force_left_on_the_upper_layer_eV_per_A_per_cell": {"HSE06-D3(BJ)": -0.071}}, "eclipsed": {"sites": "AbbA AbbA", "energy_over_the_first_hollow_meV_per_cell": {"r²SCAN+rVV10": 65.31, "optB86b-vdW": 68.63, "LDA": 56.12, "HSE06-D3(BJ)": 98.65}, "spacing_A": {"r²SCAN+rVV10": 3.894, "rev-vdW-DF2": 3.805, "optB86b-vdW": 3.79, "LDA": 3.773}, "potential's_step_mV": {"r²SCAN+rVV10": 449.8, "rev-vdW-DF2": 529.8, "optB86b-vdW": 531.4, "LDA": 447.5, "HSE06-D3(BJ)": 446.8}, "upward_force_left_on_the_upper_layer_eV_per_A_per_cell": {"HSE06-D3(BJ)": -0.069}}}, "sliding_between_the_hollows": {"change_in_the_step_from_the_first_to_the_second_mV": {"r²SCAN+rVV10": 23.2, "rev-vdW-DF2": 35.6, "optB86b-vdW": 34.2, "LDA": 48.9, "HSE06-D3(BJ)": 17.7}, "half_the_change_in_polarisation_pC_per_m": {"r²SCAN+rVV10": 0.103, "rev-vdW-DF2": 0.158, "optB86b-vdW": 0.151, "LDA": 0.217, "HSE06-D3(BJ)": 0.078}, "methods_agree_on_that_change's_sign": "yes", "methods_agree_on_the_lower_hollow": "yes", "barrier_from_the_lower_hollow_meV_per_cell": {"r²SCAN+rVV10": 14.33, "LDA": 15.65}, "barrier_from_the_lower_hollow_meV_per_A2": {"r²SCAN+rVV10": 1.232, "LDA": 1.379}, "barrier_from_the_higher_hollow_meV_per_cell": {"r²SCAN+rVV10": 12.36, "LDA": 11.93}, "largest_shear_stress_out_of_the_lower_hollow_MPa": {"r²SCAN+rVV10": 285.0, "optB86b-vdW": 307.0, "LDA": 329.0}}, "r²SCAN+rVV10_along_the_long_diagonal": {"shift_from_the_eclipsed_stacking_A": [0.0, 1.058, 2.115, 2.644, 3.173, 3.702, 4.231, 5.289], "energy_meV_per_cell": [65.31, 40.95, 0.0, 7.94, 14.33, 9.09, 1.96, 41.11], "spacing_A": [3.894, 3.616, 3.249, 3.303, 3.361, 3.332, 3.27, 3.621], "potential's_step_mV": [449.8, 440.5, 411.9, 420.3, 431.0, 434.8, 435.1, 442.9]}, "second_code": {"method": "rev-vdW-DF2 in Quantum ESPRESSO, with PseudoDojo's norm-conserving potentials at 90 Ry, on VASP's structures", "bridge's_energy_over_the_first_hollow_meV_per_cell": {"Quantum ESPRESSO": 14.36}, "first_hollow's_step_mV": {"VASP": 473.7, "Quantum ESPRESSO": 342.3}}, "r²SCAN+rVV10_structure_in_the_first_hollow": {"cell_A": [[3.1732, -1.8321, 0.0], [3.1732, 1.8321, 0.0], [0.0, 0.0, 27.0]], "fractional_positions": {"S": "0.0000 0.0000 0.2668; 0.3333 0.3333 0.5602", "Ga": "0.3333 0.3333 0.3052; 0.3333 0.3333 0.3954; 0.6667 0.6667 0.5985; 0.6667 0.6667 0.6887", "Se": "0.0000 0.0000 0.4398; 0.3333 0.3333 0.7332"}}, "run_times": ["rev-vdW-DF2 single point in Quantum ESPRESSO, 3 runs (8 atoms): 415 to 447 s each on 16 vCPUs (AMD EPYC)."]}